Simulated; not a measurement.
{"material": "amorphous Fe₇₅B₁₅W₁₀", "nominal_atomic_percent": {"B": 15.0, "Fe": 75.0, "W": 10.0}, "how_its_cells_were_made": "The learned potential PET-OMat-S 1.0 cooled 4 melts of about 100 atoms (starting temperature 3300 to 3800 K) at 91 to 110 K/ps, with its pressure corrected to DFT's, to 45% of their starting temperature, and then to 300 K in a few ps. VASP, in r²SCAN at one k-point, with collinear spin from a ferromagnetic start, then relaxed each glass's atoms and volume at 0 K. So fast a quench leaves more disorder than a real glass has, and the composition may really crystallise or unmix.", "cell": "Number 4 of 4. One cell's values scatter about the glass's.", "atoms_in_the_cell": {"B": 16, "Fe": 77, "W": 10}, "structure": {"method": "A learned potential's quench, relaxed in r²SCAN by VASP.", "cubic_cell_side_angstrom": 10.515, "positions_angstrom": {"B": [[8.85, 6.84, 1.23], [7.25, 2.39, 3.41], [8.13, 1.44, 2.02], [4.19, 4.55, 9.94], [2.7, 7.54, 1.97], [0.11, 5.92, 4.0], [9.53, 3.1, 9.16], [10.29, 5.78, 0.81], [5.88, 9.04, 3.74], [1.09, 3.32, 5.76], [5.78, 1.44, 8.16], [3.11, 10.04, 6.79], [8.99, 10.49, 9.95], [2.12, 6.35, 6.96], [9.48, 8.51, 6.36], [7.77, 7.81, 8.59]], "Fe": [[0.54, 4.93, 7.17], [2.99, 3.94, 6.95], [6.01, 7.01, 4.41], [2.7, 2.47, 4.62], [9.04, 0.15, 6.42], [8.04, 9.03, 4.68], [0.16, 1.52, 4.92], [8.51, 6.64, 4.77], [3.67, 6.47, 3.71], [8.23, 1.99, 10.48], [0.76, 7.39, 8.12], [1.33, 3.02, 8.83], [6.17, 3.14, 6.76], [1.34, 5.67, 2.25], [10.45, 1.09, 9.05], [3.02, 8.26, 8.25], [4.41, 6.77, 9.77], [8.38, 4.93, 0.1], [7.53, 10.33, 0.88], [4.81, 0.92, 10.29], [7.28, 4.36, 4.3], [9.67, 4.37, 5.27], [0.74, 3.71, 3.54], [1.54, 7.59, 3.72], [4.16, 6.45, 6.5], [7.32, 6.11, 2.41], [3.14, 3.9, 2.85], [6.76, 5.71, 6.3], [7.38, 8.55, 6.77], [4.99, 9.96, 7.83], [3.12, 9.34, 0.59], [7.31, 3.61, 1.75], [7.11, 5.82, 8.86], [1.12, 1.54, 2.69], [9.45, 7.09, 9.71], [2.49, 8.12, 5.78], [3.8, 2.66, 8.86], [4.8, 0.34, 4.19], [9.25, 2.58, 3.2], [1.92, 1.3, 0.28], [8.0, 1.77, 8.06], [6.07, 1.59, 1.76], [7.57, 8.47, 2.51], [1.88, 1.6, 6.88], [0.84, 9.47, 9.84], [8.11, 2.28, 5.42], [2.52, 5.46, 8.88], [8.99, 6.59, 7.3], [5.1, 9.12, 10.0], [2.34, 10.46, 4.73], [7.09, 0.38, 3.68], [5.32, 4.9, 2.81], [2.8, 0.29, 8.82], [5.44, 9.85, 1.84], [8.37, 4.18, 7.62], [10.1, 2.53, 7.06], [9.33, 9.13, 8.44], [9.37, 5.07, 2.61], [10.03, 0.78, 1.01], [2.22, 3.89, 0.37], [5.27, 2.64, 3.79], [6.64, 0.48, 6.24], [0.29, 7.03, 5.74], [7.16, 10.12, 8.88], [9.8, 7.66, 2.95], [4.77, 8.89, 5.7], [0.05, 5.03, 9.35], [4.71, 4.48, 5.21], [9.56, 8.86, 0.85], [5.08, 4.9, 8.06], [3.61, 8.98, 3.26], [5.91, 5.31, 0.45], [3.52, 5.64, 1.17], [0.1, 9.33, 4.74], [4.57, 3.19, 0.99], [5.69, 7.63, 8.03], [9.37, 10.41, 3.06]], "W": [[4.27, 1.42, 6.37], [5.11, 7.43, 1.88], [2.07, 5.22, 5.0], [6.32, 3.17, 9.55], [1.23, 9.56, 2.13], [0.9, 9.8, 7.08], [10.36, 3.29, 0.83], [7.06, 7.72, 0.14], [1.48, 7.13, 0.12], [3.48, 1.03, 2.24]]}}, "density": {"method": "The volume that VASP's r²SCAN gave after the learned potential's quench.", "known_error": "Against 31 measured amorphous metals it was 3% high on average, and its root-mean-square error in a change was 9%.", "g_per_cm3": 9.01}}